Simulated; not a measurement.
{"formula": "Ti3Nb2Al3", "space_group": "Immm", "property": "Bader charges", "method": {"name": "r²SCAN, with Bader's analysis of the density", "program": "our DFT code", "known_error": "In our tests on over 100 crystals, our DFT code's and VASP's mean charges of an element differed by 0.01 e in the median, and by about 0.3 e at most, in perchlorates, where our DFT code's match a calculation with all the electrons."}, "notes": ["Sites are numbered by element in the order of the structure's list, and are given only where an element's atoms differ by 0.05 e or more.", "A Bader charge is not an oxidation state: in a salt it's usually smaller, and in an alloy it also counts how the atoms share the space.", "Our own script averages the atoms' charges, and gives any maximum of the density on a bond between two like atoms of a non-metal or metalloid to those atoms.", "Electrons between the atoms, as in an electride, count as an atom's unless the density has a maximum there."], "caution": "The crystal's structure or ground state is in some doubt; see the notes after the results.", "values": {"mean_charges_e": {"Ti": 0.81, "Nb": -0.18, "Al": -0.69}, "charges_of_unlike_sites_e": {"Ti1": 0.71, "Ti2": 0.86, "Al1": -0.86, "Al2": -0.6}, "mean_basin_volumes_Å3": {"Ti": 12.8, "Nb": 19.5, "Al": 18.8}}, "structure": {"cell": {"a": 3.848, "b": 4.127, "c": 16.853}, "sites": [["Ti", "2a", 0, 0, 0], ["Ti", "4j", 0.5, 0, 0.1181], ["Nb", "4i", 0, 0, 0.2446], ["Al", "2c", 0.5, 0.5, 0], ["Al", "4j", 0.5, 0, 0.3754]], "relaxed_in": "r²SCAN", "starting_structure": "a calculated one from the Alexandria database"}, "ground_state": {"method": "r²SCAN", "program": "our DFT code", "energy_above_hull_meV_per_atom": 64, "magnetic_order": "antiferromagnetic"}, "notes_on_the_results": {"notes": ["The remaining notes are on the crystal's structure and ground state.", "DFT often gives a metal weak moments that the real one lacks, so this one's may not be real.", "In its magnetic order, a distortion strains the crystal by up to 0.4% and shifts atoms by up to 0.01 Å, which is averaged out in the structure that is given."]}, "run_times": {"this_property": ["Our DFT code, r²SCAN single point with Bader charges, 2 runs (16 atoms, 400 k-points, spin-polarised): 51 to 96 s each on 16 vCPUs (AMD EPYC)."]}}